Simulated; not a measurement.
{"formula": "HfFeRuSn", "space_group": "F-43m", "property": "lattice thermal conductivity", "of": {"temperature_K": 300}, "method": {"name": "the phonons' Boltzmann equation with three-phonon, four-phonon and isotope scattering but none by electrons or spins, and wave-like tunnelling between branches, on forces from r²SCAN", "program": "The DFT code, phono3py 4.13 and FourPhonon 1.3, with our own scripts for the force constants", "known_error": "In our test of r²SCAN near 300 K on 44 crystals that are bonded in three dimensions, it lay typically 13% above single crystals' measured values and 50% above polycrystals', and one in ten was off by a factor of 2. None of those was a metal or a magnet, or held hydrogen."}, "notes": ["Fe and Ru are ordered here on sites with like surroundings, over which a real sample may mix them at random. The conductivity is the ordered model's. Scattering by disorder is left out, so the disordered alloy's may be several times lower, above all where it mixes unlike masses.", "The conductivity is a mean over directions, for the perfect lattice as it is at 0 K, whether or not that survives to this temperature.", "The force constants were fitted to the forces in 62 randomly displaced supercells, without the long-range forces of Born charges, which need a gap.", "In r²SCAN the crystal has no gap, or one of under 0.1 eV. Heat that electrons carry, which is most of a good metal's, is left out, and so is their scattering of phonons. In our test, InAs, InSb and black phosphorus, whose calculated gaps are under 0.1 eV, came within 13% of their measured conductivities. Cu, TiC and θ-TaN came within 15% of the lattice's part in published calculations that have that scattering, but W was 4 times as high. Al was about 2 to 3.5 times as high as published even without it. TiN, HfN, TaC and NbC, which were checked for their high values, were 4 to 9 times as high as published lattice parts.", "The strongest bonds set the cubic forces' share, which says little of a loosely held atom.", "The carriers' medians are weighted by the heat that each mode carries, and that of the free path needn't be the product of the other two. These medians follow whichever modes still carry the heat, so more scattering can raise them.", "Branches are counted from the lowest at each wavevector.", "The phonons' mesh has 3,375 wavevectors, and a listed mode's share of the heat is that of all its equivalent wavevectors together. The modes nearest Γ also stand for the longer waves that the mesh misses, so their shares, and those of the lowest frequencies, depend on the mesh.", "The grains' walls are taken to scatter every phonon.", "The heat capacity and the diffusivity too are the vibrations' alone.", "The supercells' electrons are smeared by 0.2 eV, which weakens any anomaly that comes from the Fermi surface.", "Wavevectors q are in the reciprocal axes of the conventional cell.", "The values leave out spin–orbit coupling.", "The remaining notes are on the crystal's structure and ground state.", "r²SCAN puts the magnetic metals Cr, Fe and Co too low in energy beside many of their compounds, so one that has been made can seem unstable, most of all where that element is among its competing phases. r²SCAN puts grey tin, the reference for Sn, about 0.1 eV per atom too far below white tin, the metal (against the real difference in Mehl et al., arXiv:2010.07168). So a metal's formation energy can be about 0.1 eV too high for each Sn atom, as our fit to measured intermetallics also finds, with a wide scatter. That changes its energy above the hull only where elemental Sn is a competing phase.", "r²SCAN can choose the wrong magnetic order, or give one to a crystal that really has none."], "caution": "Some of these results are doubtful; see the notes after them.", "structure": {"cell": {"a": 6.318}, "sites": [["Hf", "4a", 0, 0, 0], ["Fe", "4c", 0.25, 0.25, 0.25], ["Ru", "4d", 0.75, 0.75, 0.75], ["Sn", "4b", 0.5, 0.5, 0.5]], "relaxed_in": "r²SCAN", "starting_structure": "a calculated one from the Open Quantum Materials Database"}, "values": {"conductivity_W_per_m_K": 18, "isotopically_pure_conductivity_W_per_m_K": 20, "conductivity_in_100_nm_grains_W_per_m_K": 11, "frequency_below_which_heat_is_carried_in_100_nm_grains_cm-1": {"50%": 106, "90%": 175}, "percent_of_heat_by_the_lowest_three_branches_in_100_nm_grains": 64, "lattice_thermal_diffusivity_mm2_per_s": 7.2, "isochoric_heat_capacity_MJ_per_m3_K": 2.47, "heat_carriers": {"median_free_path_nm": 41, "median_speed_km_per_s": 2.5, "median_lifetime_ps": 17, "percent_of_heat_capacity_that_carries_half_the_heat": 3.7}, "frequency_below_which_heat_is_carried_cm-1": {"50%": 90, "90%": 166}, "percent_of_heat_by_frequency_cm-1": {"0 to 20": 3, "20 to 40": 12, "40 to 60": 14, "60 to 80": 14, "80 to 100": 13, "100 to 120": 11, "120 to 140": 8, "140 to 160": 13, "160 to 180": 8, "180 to 200": 2, "over 200": 3}, "percent_of_heat_by_branch": {"1": 24, "2": 20, "3": 28, "4": 7, "5": 7, "6": 9, "7 to 12": 5}, "modes_that_carry_the_most_heat": [{"branch": 3, "at": "q = (1/15, 1/15, 1/15)", "equivalent_wavevectors": 8, "frequency_cm-1": 32, "speed_km_per_s": 5.1, "lifetime_ps": 75, "percent_of_heat": 3.1}, {"branch": 3, "at": "q = (1/5, 1/15, 1/15)", "equivalent_wavevectors": 24, "frequency_cm-1": 59, "speed_km_per_s": 4.9, "lifetime_ps": 39, "percent_of_heat": 3.1}, {"branch": 3, "at": "q = (2/15, 2/15, 0)", "equivalent_wavevectors": 12, "frequency_cm-1": 51, "speed_km_per_s": 5.0, "lifetime_ps": 51, "percent_of_heat": 2.4}, {"branch": 3, "at": "q = (2/15, 0, 0)", "equivalent_wavevectors": 6, "frequency_cm-1": 36, "speed_km_per_s": 5.0, "lifetime_ps": 83, "percent_of_heat": 2.3}, {"branch": 1, "at": "q = (1/15, 1/15, 1/15)", "equivalent_wavevectors": 8, "frequency_cm-1": 18, "speed_km_per_s": 2.9, "lifetime_ps": 120, "percent_of_heat": 1.5}, {"branch": 2, "at": "q = (1/15, 1/15, 1/15)", "equivalent_wavevectors": 8, "frequency_cm-1": 18, "speed_km_per_s": 2.9, "lifetime_ps": 120, "percent_of_heat": 1.5}, {"branch": 3, "at": "q = (4/15, 2/15, 0)", "equivalent_wavevectors": 24, "frequency_cm-1": 79, "speed_km_per_s": 4.7, "lifetime_ps": 18, "percent_of_heat": 1.3}, {"branch": 3, "at": "q = (1/3, 1/5, 1/15)", "equivalent_wavevectors": 48, "frequency_cm-1": 102, "speed_km_per_s": 4.3, "lifetime_ps": 11, "percent_of_heat": 1.2}], "heat_capacity_weighted_anharmonic_linewidth_percent_of_frequency": 0.35, "cubic_forces_at_classical_thermal_displacements_percent_of_harmonic": 12, "four_phonon_percent_of_heat_carrying_phonons_scattering": 5, "tunnelling_percent_of_conductivity": 0}, "ground_state": {"method": "r²SCAN", "program": "dft", "energy_above_hull_meV_per_atom": 101, "magnetic_order": "antiferromagnetic"}, "notes_on_the_results": {"notes": ["The forces are those of the antiferromagnetic state that was calculated, at 0 K. Its spins then have less symmetry than the crystal, so the fit averages the force constants over their domains, and misses the harmonic forces by 1.3%. Heat that the spins carry is left out, and so is their scattering of phonons. That scattering would lower the lattice's part, above all where the spins are disordered.", "The conductivity would be 6% higher without four-phonon scattering, and 5% lower in the relaxation-time approximation.", "Our own correction for the longest sound waves, which phono3py's mesh samples poorly, gives 6% of the conductivity.", "By the fitted force constants, the lowest optical mode at Γ is 168 cm⁻¹, with 56% of its kinetic energy on Hf and 37% on Sn; and the lowest mode of the waves that double the cell, at L, is 106 cm⁻¹, moving the atoms mostly across the wavevector, with 60% of its kinetic energy on Hf, 25% on Ru and 13% on Sn. A mode can be low because its atoms are heavy, so these shares needn't show which atom is held most loosely.", "A separate calculation of its harmonic spectrum, by frozen waves, found no imaginary mode at its own wavevectors.", "The remaining notes are on the crystal's structure and ground state.", "Calculated moments can open a gap as narrow as this crystal's in one that is really a metal, as r²SCAN's do in TaSe₂, though a real gap may also be wider."]}, "run_times": {"this_property": ["Drawing of randomly displaced supercells: 1 s on 4 vCPUs (AMD EPYC).", "r²SCAN single point, 66 runs (spin-polarised): from 54 s (24 atoms, 54 k-points) to 4.6 min (40 atoms, 36 k-points) on 16 vCPUs, summing to 2.1 h.", "phono3py and FourPhonon, phonon Boltzmann transport with three-phonon scattering and randomly sampled four-phonon processes, after a fit of force constants to given forces (4 atoms, 3,375 three-phonon q-points): 1.8 min on 16 vCPUs (AMD EPYC).", "Together these used 35 vCPU-hours."]}}